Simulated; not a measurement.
{"formula": "LiAcBiH", "space_group": "P3m1", "property": "spin–orbit splittings at the band edges", "method": {"name": "r²SCAN with spin–orbit coupling", "program": "dft", "known_error": "In our tests on 11 semiconductors with no atom heavier than tellurium, r²SCAN's split-off energies were typically 5% under the measured ones (in Carrier and Wei, arXiv:cond-mat/0403409), while its gaps are usually too narrow, and its spin splittings have had only one test against measurement (Sakano et al., arXiv:1205.3005)."}, "notes": ["The bands, and so the gap, were made self-consistent with spin–orbit coupling, with no atom moved.", "Coordinates of k are in the reciprocal axes of the conventional cell.", "The remaining notes are on the crystal's structure and ground state.", "Without spin–orbit coupling, the gap in r²SCAN of a compound of Pb, Bi or Po can be far wider than the real one, as it is in PbTe and Bi₂Te₃.", "With spin–orbit coupling a gap in r²SCAN is usually too narrow, so it needn't be nearer the real one than the gap without."], "structure": {"cell": {"a": 4.652, "c": 4.719}, "sites": [["Li", "1a", 0, 0, 0], ["Ac", "1b", "1/3", "2/3", 0.4505], ["Bi", "1c", "2/3", "1/3", 0.9377], ["H", "1a", 0, 0, 0.4142]], "relaxed_in": "r²SCAN", "starting_structure": "a calculated one from the Alexandria database"}, "values": {"r²SCAN_gap_without_the_coupling_eV": 1.6, "r²SCAN_gap_with_the_coupling_eV": 1.18, "valence_top_at": "near k = (0, 0, 0.48)", "conduction_bottom_at": "near k = (0.01, 0, 0)", "valence_spin_splitting_meV": 14, "valence_spin_splitting_coefficient_α_eV_Å": 0.25, "conduction_spin_splitting_meV": 6, "conduction_spin_splitting_coefficient_α_eV_Å": 0.3}, "ground_state": {"method": "r²SCAN", "program": "dft", "energy_above_hull_meV_per_atom": 0, "magnetic_order": "none"}, "notes_on_the_results": {"notes": ["Without the coupling, the valence edge at Γ has three levels within 508 meV. With it, the second pair of levels there lies 475 meV lower than the first, and the third 1.83 eV lower. The closest fit to one threefold level has a split-off energy of 1.54 eV. That doesn't count as a value, since levels so far apart may be unrelated, and fit by chance.", "Without the coupling, the conduction edge isn't a threefold level that lies clear of the other bands, so it gets no split-off energy.", "Spins at the valence edge: the band's two branches lie 14 meV apart. The edge lies 0.028 Å⁻¹ from A, where time reversal makes them meet, and 3.7 meV higher than the band there. Near A they part by 2αk, with a linear coefficient α of 0.25 eV Å along [0 0 1] and next to nothing across it. The two branches carry next to no spin.", "Spins at the conduction edge: the band's two branches lie 6.5 meV apart. The edge lies 0.011 Å⁻¹ from Γ, where time reversal makes them meet, and 1.5 meV lower than the band there. Near Γ they part by 2αk, with a linear coefficient α of 0.30 eV Å across [0 0 1] and next to nothing along it. The spins circle round the point at right angles to k, in Rashba's pattern. Their component along any one axis makes up at most 50% of their squared length, with each direction of k weighted by its splitting squared. Rashba's pattern makes up 100% of the spins' squared length, with the same weights."]}, "run_times": {"this_property": ["r²SCAN+SOC single point with band energies (4 atoms, 5×5×5 k-mesh, with a search for the band edges over many further k-points): 28 s on 16 vCPUs (Intel Xeon)."]}}